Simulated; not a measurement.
{"film": "amorphous In–Ga oxide (In:Ga = 2:1)", "defect": "one H in an oxygen vacancy", "method": "Plane-wave PAW DFT in VASP 6.6.1, with the potentials In_d, Ga_d_GW, Zn, O and H, at 450 eV, in a periodic amorphous cell of about 72 metal atoms, made self-consistent at the one k-point (¼, ¼, ¼). Each run begins with a rough one in PBEsol, which in a charged cell gives a BRMIX warning, as it starts from neutral atoms. Every run is a single point at a structure that r²SCAN relaxed in our DFT code, in a cell that a learned potential had quenched. A defect's structure is a minimum from a search about one site. It needn't be the lowest there, nor its charge the stable one. The cell has one defect for about 100 O, and a uniform background cancels any charge. Its O are matched to the perfect film's by the least movement, which also names any vacant site, and a distance from the defect is from the nearest of that site and its H. r²SCAN and LAK are meta-GGAs, and HSE06 is a screened hybrid. A shift is a core electron's binding energy, as XPS sees it, less its element's mean in the perfect cell. An initial-state shift has no hole, and is that of the depth of r²SCAN's 1s level, for the metals too. A shift with the hole comes from the cost in total energy of taking an electron from one atom's O 1s, In 3d, Ga 2p or Zn 2p shell and out of the cell, while the valence electrons relax, without spin, and the atoms and the other core electrons are held. That cost less the 1s level's depth is set against its mean over eight O, or two atoms of that metal, drawn at random from the perfect cell, and the difference is added to the initial-state shift. A defect's cell is aligned with the perfect one on the levels of the half of the atoms that lie furthest from the defect. The atoms described are any hydroxyl's O, the nearest metal to any H on metal and, where electrons are trapped, the nearby metal or pair of metals whose spheres gain most s electrons in r²SCAN. Beside an H, those must also match the metals that hold the electrons in our DFT code. If that leaves no O or no metal, the most changed one is added, which is that within 4 Å whose 1s level the defect moves most, up or down. In, Ga and Zn count as bonded to O within 2.65, 2.35 and 2.5 Å, and to H within 2.45, 2.2 and 2.25, and H to O within 1.3.", "film's_making": "The film is modelled by 8 cubic, periodic and stoichiometric cells of 180 atoms, with no surface and no hydrogen of their own. A learned potential cooled each from a melt, at 10 K/ps from 1,900 to 700 K, at no pressure. r²SCAN relaxed the cells to zero pressure, though a cube keeps a shear stress of about 1 GPa, and aged them: it put a vacancy (neutral, and +2) or a proton at each O, or a hydride beside each metal atom, relaxed, undid that and relaxed again, and kept any form that was over 0.04 eV lower with no O–O or metal–metal bond. A wider search can still find lower ones. A sputtered or ALD film isn't made so, and its structure may differ.", "known_errors": "An initial-state shift can have the wrong sign beside a defect: in our first 450 or so defects, r²SCAN's hole added 0.4 to 1.0 eV at a hydroxyl, and took 0.3 to 1.0 eV from a metal with trapped electrons, 0.2 ± 0.1 from a hydride's metal and 0.1 ± 0.2 from an O beside a vacancy. Beside a charged defect that was alone, with no free carriers, the shifts would be roughly 0.2 eV higher for each positive charge and lower for each negative one, which can be 100% of them, and that isn't added. The few drawn atoms leave the zero of the shifts with a hole unsure by about 0.04 eV, or 8% of a shift of 0.5 eV. In five defects' cells, a cutoff of 600 eV or four k-points moved r²SCAN's shifts by at most 0.01 eV, or 2% of their mean size. Between gases, such shifts were within about 5% of those of PySCF with all electrons, though each metal had only two or three gases. No larger cell was tried, and no second code has repeated a film.", "lab_check": "Against hydroxyls' measured O 1s shifts in eight crystalline hydroxides and oxyhydroxides, r²SCAN's were 14% (0.16 eV) off on average, mostly too small, which passes our bar of 25%. LAK's and HSE06's were 12% off. In amorphous InGaZnO₄, ZnGa₂O₄ and ZnAl₂O₄, seven separations of O 1s from a metal's line, less the same in that metal's own oxide, were 92% (0.23 eV) off in r²SCAN, which misses that bar, though the sources themselves scatter by 0.1 to 0.3 eV. The shifts of metal–metal bonds in GaSe and InSe had the right sign and were 33% too small, but are too few for a test. No shift at a vacancy or a hydride was checked.", "series": "XPS shifts: single H atoms in oxygen vacancies in amorphous In–Ga oxide (In:Ga = 2:1)", "cell": {"name": "cell 4, site 86", "atoms_with_no_defect": "In48 Ga24 O108", "side_Å": 13.19, "film's_density_g/cm³": 6.44}, "charge": "+1", "hydrogen_is": "H on metal", "metals_about_the_vacant_site_in_the_perfect_film": "In2Ga2", "atoms_within_4_Å_of_the_defect_or_described_below,_by_their_numbers_in_this_cell,_xyz_in_Å": "the vacant site: 0.05 -0.22 -0.10; H 179: 0.00 0.00 0.00; Ga 66: -0.15 1.61 -0.28; In 45: -1.03 -1.53 1.31; O 126: -0.31 -2.40 -0.74; Ga 57: -0.87 -1.16 -1.99; In 11: 2.02 -1.64 -0.10; O 94: 0.79 -0.64 -2.64; O 79: -2.40 -0.51 -1.25; O 177: 0.82 2.39 1.11; O 83: 1.04 -2.28 1.61; O 175: -0.18 -0.25 2.86; O 125: 1.27 2.09 -1.55; O 154: -1.82 1.99 1.16; O 142: -1.41 2.06 -1.64; O 127: 2.76 -0.19 1.68; O 76: 3.06 -0.26 -1.29; Ga 64: 2.08 0.79 -2.60; Ga 54: 1.58 -0.87 2.95; O 81: -3.03 -0.97 1.63; In 41: 2.89 1.90 1.41; Ga 51: -0.59 3.53 1.72", "about_this_form": ["This form is a minimum in r²SCAN, but not in HSE06. Relaxing it in HSE06 in our DFT code led to another structure, with a move of 0.7 Å and a formation energy about 0.1 eV lower. All values here, HSE06's included, are at r²SCAN's structure."], "atoms": [{"line": "O 1s of atom 126", "is": "the most changed O within 4 Å", "neighbours_(and_how_many_O_each_metal_has)": "Ga at 1.85 Å (4 O), In at 2.24 Å (5 O), In at 2.34 Å (5 O), In at 2.54 Å (6 O)", "from_the_defect_Å": 2.3, "in_the_perfect_film": "Ga at 1.84 Å (5 O), In at 2.10 Å (5 O), In at 2.52 Å (7 O), In at 2.57 Å (6 O)", "moved_from_there_Å": 0.22, "initial-state_shift_in_r²SCAN_eV": 0.47, "of_which_the_change_from_the_perfect_film_eV": 0.81, "shift_with_the_hole_eV": {"r²SCAN": 0.24, "LAK": 0.24, "HSE06": 0.25}}, {"line": "Ga 2p of atom 66", "is": "the nearest metal to an H on metal", "neighbours": "O at 1.87, 1.91, 1.96 and 2.24 Å; H at 1.64 Å; nearest metal Ga at 2.81 Å", "from_the_defect_Å": 1.64, "in_the_perfect_film": "O at 1.85, 1.86, 1.91, 1.95 and 2.29 Å; nearest metal Ga at 2.81 Å", "moved_from_there_Å": 0.04, "initial-state_shift_in_r²SCAN_eV": 0.32, "of_which_the_change_from_the_perfect_film_eV": 0.34, "shift_with_the_hole_eV": {"r²SCAN": 0.16, "LAK": 0.16, "HSE06": 0.13}}], "other_atoms_within_4_Å": {"columns": "the atom (and its neighbours), its distance from the defect in Å, its initial-state shift in r²SCAN, and the change in that from the perfect film, in eV", "rows": ["In 45 (5 O and 1 H, was 6 O) 2.21 0.81 0.36", "Ga 57 (4 O, was 5 O) 2.30 0.39 0.47", "In 11 (6 O, was 7 O) 2.43 0.58 0.30", "O 94 (InGa2, was In2Ga2) 2.68 0.19 0.17", "O 79 (In2Ga) 2.72 -0.29 0.31", "O 177 (InGa2) 2.76 -0.30 -0.02", "O 83 (In3Ga) 2.85 0.60 0.29", "O 175 (InGa2) 2.88 -0.24 0.12", "O 125 (InGa3) 2.90 0.05 0.05", "O 154 (In2Ga2) 2.94 0.15 0.02", "O 142 (In3Ga) 2.99 0.06 0.03", "O 127 (In3Ga) 3.23 0.18 0.10", "O 76 (In3Ga) 3.24 0.10 0.13", "Ga 64 (5 O) 3.38 0.11 0.06", "Ga 54 (5 O) 3.46 -0.35 0.08", "O 81 (In4) 3.57 0.45 0.09", "In 41 (5 O) 3.74 0.15 -0.01", "Ga 51 (5 O) 3.97 -0.17 -0.04"]}, "initial-state_shifts_in_r²SCAN_of_the_cell's_107_O": {"mean_change_from_the_perfect_film_of_the_12_within_4_Å_eV": 0.18, "greatest_eV": {"here": 0.62, "at_the_same_sites_in_the_perfect_film": 0.6}, "number_over_+0.8_eV": {"here": 0, "at_the_same_sites_in_the_perfect_film": 0}}, "rough_addition_to_the_shifts_beside_the_defect_if_it_were_alone,_with_no_background_or_free_carriers,_as_a_point_charge_in_the_film's_calculated_static_permittivity_eV": 0.17, "mean_seconds_for_one_hole_on_16_vCPUs,_with_the_last_two_starting_from_r²SCAN's_orbitals": {"the start in PBEsol": 250, "r²SCAN": 394, "LAK": 731, "HSE06": 2414}, "run_times": ["r²SCAN ground state, with core levels and field gradients, in VASP, 2 runs (180 atoms): 1,030 to 1,107 s each on 16 vCPUs (AMD EPYC, Intel Xeon).", "single points with a core hole in r²SCAN, then LAK, then HSE06, in VASP, 2 runs (180 atoms): 3,540 to 4,042 s each on 16 vCPUs (AMD EPYC, Intel Xeon).", "LAK ground state, with core levels and field gradients, in VASP (180 atoms): 1,454 s on 16 vCPUs (AMD EPYC).", "HSE06 ground state, with core levels and field gradients, in VASP (180 atoms): 2,278 s on 16 vCPUs (AMD EPYC)."]}